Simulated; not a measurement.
{"formula": "Fr3CeF7", "space_group": "Cm", "property": "electric field gradients and quadrupole couplings", "method": {"name": "r²SCAN+U (U = 1 eV on Ce)", "program": "dft", "known_error": "In our tests on 74 crystals, none a known magnet or with a U, 83 quadrupole couplings lay typically 10% from the measured ones, but small ones can be far off, and in four salts with nearly degenerate d orbitals Fe's Mössbauer splittings were mostly 1.6 to 3 times too large."}, "notes": ["The gradients are for atoms at rest. Vzz is the tensor's principal value of largest size. A site's number counts its element's sites in the structure's order.", "Spin–orbit coupling is left out, which can move the gradients at and beside Ce. In our tests it moved some heavy elements' by next to nothing, and Bi's in Bi₂Se₃ by over half.", "We haven't compared a gradient at Fr1 and Fr2 with measurement, so the known error doesn't cover it.", "The remaining notes are on the crystal's structure and ground state.", "Nearly all the compounds of Fr from which the hull is built are copies of like elements' compounds, so a missing competing phase is likelier than usual.", "In our tests on UO₂, CeO₂ and CeF₃, the gap in r²SCAN+U was about 1 to 3 eV too narrow (against the measured gaps in Chen and Kaltsoyannis, J. Phys. Chem. C 126, 11426, 2022; Lukens et al., Chemical Science, 2023; and Itoh et al., Journal of Luminescence, 2009).", "With spin–orbit coupling a gap in r²SCAN+U is usually too narrow, so it needn't be nearer the real one than the gap without."], "caution": "Some of these results are doubtful; see the notes after them.", "values": {"sites": {"Fr1": {"Vzz_1e21_V_per_m2": 30.9, "asymmetry": 0.07}, "Fr2": {"Vzz_1e21_V_per_m2": 23.2, "asymmetry": 0.9}, "Ce": {"Vzz_1e21_V_per_m2": 0.44, "asymmetry": 0.42, "Vzz_axis": "towards a neighbouring F"}, "F1": {"Vzz_1e21_V_per_m2": 3.43, "asymmetry": 0.2}, "F2": {"Vzz_1e21_V_per_m2": 3.37, "asymmetry": 0.5}, "F3": {"Vzz_1e21_V_per_m2": 2.85, "asymmetry": 0.62}, "F4": {"Vzz_1e21_V_per_m2": 2.84, "asymmetry": 0.52}, "F5": {"Vzz_1e21_V_per_m2": 3.26, "asymmetry": 0.62}}}, "structure": {"cell": {"a": 9.552, "b": 9.146, "c": 7.775, "beta": 123.96}, "sites": [["Fr", "2a", 0, 0, 0], ["Fr", "4b", -0.0002, 0.2603, 0.4982], ["Ce", "2a", 0.4549, 0, 0.966], ["F", "2a", 0.1695, 0, 0.7676], ["F", "2a", 0.3714, 0, 0.1825], ["F", "2a", 0.619, 0, 0.8463], ["F", "4b", 0.1245, 0.3341, 0.198], ["F", "4b", 0.3757, 0.2046, 0.7765]], "relaxed_in": "r²SCAN+U (U = 1 eV on Ce)", "starting_structure": "a guess, made by putting other elements into another crystal's structure, with its cell estimated from like compounds, by learned potentials and a fit to DFT's volumes"}, "ground_state": {"method": "r²SCAN+U", "program": "dft", "energy_above_hull_meV_per_atom": 0, "magnetic_order": "none"}, "notes_on_the_results": {"notes": ["Where the asymmetry is near 1, Vzz's sign and axis say little."]}, "run_times": {"this_property": ["r²SCAN+U single point with electric field gradients (11 atoms, 128 k-points): 29 s on 4 vCPUs (AMD EPYC)."]}}